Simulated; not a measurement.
{"formula": "Ru2VSi", "space_group": "Fm-3m", "property": "relaxed structure and ground state", "method": {"name": "BEEF-vdW", "program": "VASP 6.6.1", "in_general": "The crystal is relaxed with density functional theory in VASP, a plane-wave PAW code, using BEEF-vdW, a nonlocal van der Waals functional that was trained on molecules, solids and surfaces, with spin. DFT starts from a learned potential's guess (PET-MAD or PET-OMat) where that lies near the starting structure, and from the starting structure too where the guess goes far. A few collinear magnetic orders are tried wherever a moment survives, and the relaxation keeps the starting symmetry unless such an order lowers it. All this is at 0 K, for perfectly ordered crystals, without zero-point energy, spin–orbit coupling or a Hubbard U. VASP gives the energies, forces and stresses, and our own optimiser moves the atoms and the cell, with the stress corrected for the finite cutoff."}, "structure": {"cell": {"a": 5.942}, "sites": [["Ru", "8c", 0.25, 0.25, 0.25], ["V", "4a", 0, 0, 0], ["Si", "4b", 0.5, 0.5, 0.5]], "relaxed_in": "BEEF-vdW", "starting_structure": "a calculated one from the Materials Project", "before_relaxation": {"space_group": "Fm-3m", "cell": {"a": 5.907}, "sites": [["Ru", "8c", 0.25, 0.25, 0.25], ["V", "4a", 0, 0, 0], ["Si", "4b", 0.5, 0.5, 0.5]]}}, "values": {"volume_Å3_per_atom": 13.11, "density_g_per_cm3": 8.9, "formation_energy_eV_per_atom": -0.563, "band_gap_eV": 0.0, "magnetic_order": "antiferromagnetic", "net_spin_moment_μB_per_formula_unit": 0.0, "largest_atomic_spin_moment_μB": 0.86}, "notes_on_the_results": {"notes": ["Relaxed Ru₂VSi: space group Fm-3m, 4 atoms in the primitive cell, 13.11 Å³ per atom, 8.90 g/cm³", "Neighbours: Ru has 4 Si at 2.57 Å, 4 V at 2.57 Å and 6 Ru at 2.97 Å. V has 8 Ru at 2.57 Å and 6 Si at 2.97 Å. Si has 8 Ru at 2.57 Å and 6 V at 2.97 Å.", "Formation energy: −0.563 eV per atom, from hcp Ru (space group P6_3/mmc), bcc V (space group Im-3m) and Si (space group Fd-3m).", "Magnetism: antiferromagnetic, with no net moment. Spins are opposed in 2/3 of the V–V pairs at 4.20 Å and in none at 5.94 Å. The spins form alternating (100) layers, 3.0 Å apart. The moments within atomic spheres, whose radii are about 0.4 of each atom's shortest bond and so grow with it, are V ±0.86 μB.", "This is the lowest state found from five collinear starts. On the structure relaxed from parallel spins, rougher runs with fewer k-points give the states these energies in meV per V, by the share of V–V pairs that are opposed: this order (2/3 at 4.20 Å and none at 5.95 Å), −9.0; parallel, 0; half at 4.20 Å and all at 5.95 Å, +4.9; 2/3 at 4.20 Å and 1/3 at 5.95 Å, +6.0. With each relaxed and with the full k-points, this state lies 8.5 meV per V below parallel spins. The list leaves out the state without moments, which lies at +76.", "Band gap (BEEF-vdW): none, so it is a metal. The density of states at the Fermi level, averaged over about 0.1 eV, is 0.61 per eV per atom."]}, "run_times": {"this_calculation": ["The learned potential PET-OMat, first guess at the structure, which DFT may not use (4 atoms): 7 s on 4 vCPUs (Intel Xeon).", "VASP, BEEF-vdW single point, 8 runs: from 15 s (4 atoms, 432 k-points, light settings) to 5.7 min (8 atoms, 1,372 k-points, spin-polarised) on 16 vCPUs, summing to 11 min.", "VASP, BEEF-vdW single point (16 atoms, 128 k-points, spin-polarised, light settings): 4.1 min on 32 vCPUs (Intel Xeon).", "The learned potential PET-OMat, finite-difference Hessian to precondition DFT's relaxation, 3 runs: from 13 s (4 atoms) to 20 s (8 atoms) on 4 vCPUs (Intel Xeon), summing to 46 s.", "VASP, BEEF-vdW relaxation, 4 runs (spin-polarised): from 2.5 min (4 atoms, 13×13×13 k-mesh, 3 steps) to 11 min (8 atoms, 1,372 k-points, 4 steps) on 16 vCPUs, summing to 20 min.", "VASP, BEEF-vdW single point with band energies (8 atoms, 1,372 k-points, bands at 123 k-points, spin-polarised): 6.4 min on 16 vCPUs (Intel Xeon).", "Together these used 12 vCPU-hours."]}}